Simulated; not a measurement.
{"formula": "ScAl7N8", "space_group": "Cm", "property": "second-order optical susceptibility", "method": {"name": "r²SCAN perturbation theory to third order, for the electrons at low frequency with the ions held", "program": "The DFT code for the response for the crystal's structure, with our own scripts for the figures over directions", "known_error": "In our tests on 17 crystals with gaps over 1.5 eV in r²SCAN, a main entry was typically 15% from the one measured with infrared light and at worst 3 times it, in NaNO₂, and small entries were far rougher."}, "notes": ["The response has local fields but no excitons, and keeps r²SCAN's own gap, which is about 4.7 eV on its k-mesh, though a mesh can miss the band edges.", "d is half of χ⁽²⁾, in Voigt's notation with x along a, y along b and z normal to both. Symmetry, and Kleinman's at low frequency, gives the entries that aren't listed, and all change sign in the inverted crystal.", "A powder's d is Kurtz and Perry's root mean square over orientations, which ignores phase matching. The largest d is a size, without its sign.", "Miller's ratio is the powder's d over the cube of the mean linear susceptibility.", "The remaining notes are on the crystal's structure and ground state.", "The gap in r²SCAN is typically 20 to 30% too narrow, by our tests."], "values": {"powder_d_pm_per_V": 2.96, "largest_d_with_pump_and_harmonic_polarised_alike_pm_per_V": 4.47, "light_polarised_for_that_d": "at θ = 25° from z and φ = 0° from x", "d_pm_per_V": {"d32": 3.09, "d33": -3.0, "d13": -2.04, "d12": -2.03, "d11": -0.45, "d31": -0.15}, "refractive_indices_for_light_polarised": {"at θ = 0° from z and φ = 0° from x": 2.119, "along b": 2.119, "along a": 2.159}, "miller_ratio_pm_per_V": 0.066}, "structure": {"cell": {"a": 10.037, "b": 6.321, "c": 7.426, "beta": 132.42}, "sites": [["Sc", "2a", 0, 0, 0], ["Al", "2a", 0.0914, 0, 0.6677], ["Al", "2a", 0.5068, 0, 0.0055], ["Al", "2a", 0.5827, 0, 0.6645], ["Al", "4b", 0.2544, 0.253, 0.5017], ["Al", "4b", 0.3413, 0.2476, 0.1728], ["N", "2a", 0.2063, 0, 1.0004], ["N", "2a", 0.2828, 0, 0.6683], ["N", "2a", 0.7004, 0, 0.0034], ["N", "2a", 0.762, 0, 0.6476], ["N", "4b", 0.0329, 0.2643, 0.1804], ["N", "4b", 0.4455, 0.2523, 0.5033]], "relaxed_in": "r²SCAN", "starting_structure": "an ordered model of a disordered alloy, made by putting other elements into a structure from the Materials Project or the Crystallography Open Database and relaxing it with the learned potential PET-OMat"}, "ground_state": {"method": "r²SCAN", "program": "dft", "energy_above_hull_meV_per_atom": 84, "magnetic_order": "none"}, "notes_on_the_results": {"notes": ["The structure was relaxed with older ones."]}, "run_times": {"this_property": ["r²SCAN DFPT Raman tensors and χ⁽²⁾ with their ground state (16 atoms, 3×3×3 k-mesh, further k-points of its own for the field's response): 1.8 min on 16 vCPUs (Intel Xeon)."]}}